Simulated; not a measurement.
{"formula": "AgAlO2", "space_group": "P6_3/mmc", "property": "Seebeck coefficient against doping and temperature", "of": {"carriers": "holes"}, "method": {"name": "Boltzmann equation at a constant relaxation time, on HSE06's bands with spin–orbit coupling, as our own script fitted them to its levels and r²SCAN's", "program": "The DFT code and BoltzTraP2 26.3.1", "known_error": "In our only tests with gaps over 1 eV in r²SCAN, on three oxides and TiCoSb, whose gaps reach 2.2 eV, it fell short of all 14 measured coefficients, typically by a third. Our checks add no k-points between the lines that a note describes, so a value can occasionally be off by several times what they show, above all where many bands cross near an edge, as in a supercell."}, "notes": ["Each mass is that of one parabolic band with as many holes and the same conductivity or Seebeck coefficient.", "The values without an axis are for grains of all orientations side by side.", "While one sign of carrier conducts, the coefficient depends on how the relaxation time changes with energy, and not on its length. The second set of values has scattering in proportion to the density of states, which in doped crystals missed measurements by more, nearly always falling short, and sometimes had the wrong sign.", "Doping only moves the Fermi level in the static crystal's bands, which is crude at 10²¹ per cm³. Phonon drag and polarons are left out, and whether the crystal can be so doped or so heated isn't calculated.", "The remaining notes are on the crystal's structure and ground state.", "r²SCAN puts Cu's and Ag's filled d levels too high, so such a compound's gap is typically 0.8 to 1.5 eV too narrow, and can close."], "caution": "Some of these results are doubtful; see the notes after them.", "structure": {"cell": {"a": 2.88, "c": 12.26}, "sites": [["Ag", "2c", "1/3", "2/3", 0.25], ["Al", "2a", 0, 0, 0], ["O", "4f", "1/3", "2/3", 0.0779]], "relaxed_in": "r²SCAN", "starting_structure": "a measured one from the Crystallography Open Database"}, "values": {"net_doping_per_cm3": [1e+18, 1e+19, 1e+20, 1e+21], "seebeck_coefficient_microvolt_per_K": {"300 K": [820, 621, 423, 221], "600 K": [862, 663, 464, 264], "900 K": [883, 684, 486, 285]}, "seebeck_coefficient_with_scattering_by_density_of_states_microvolt_per_K": {"300 K": [849, 650, 452, 252], "600 K": [894, 695, 496, 295], "900 K": [918, 720, 521, 320]}, "seebeck_coefficient_by_axis_microvolt_per_K": {"a": {"300 K": [819, 620, 422, 220], "600 K": [866, 667, 469, 268], "900 K": [890, 692, 494, 293]}, "c": {"300 K": [822, 623, 425, 223], "600 K": [853, 655, 456, 254], "900 K": [866, 667, 469, 267]}}, "conductivity_over_relaxation_time_1e18_per_ohm_m_s": {"300 K": [0.012, 0.12, 1.2, 12], "600 K": [0.013, 0.13, 1.3, 13], "900 K": [0.014, 0.14, 1.4, 14]}, "conductivity_over_relaxation_time_by_axis_1e18_per_ohm_m_s": {"a": {"300 K": [0.012, 0.12, 1.2, 12], "600 K": [0.013, 0.13, 1.3, 14], "900 K": [0.015, 0.15, 1.5, 15]}, "c": {"300 K": [0.012, 0.12, 1.2, 12], "600 K": [0.013, 0.13, 1.3, 13], "900 K": [0.013, 0.13, 1.3, 13]}}, "fermi_level_below_the_valence_band_top_eV": {"300 K": [-0.19, -0.13, -0.07, 0.0], "600 K": [-0.41, -0.29, -0.17, -0.05], "900 K": [-0.65, -0.47, -0.29, -0.1]}, "conductivity_mass_in_electron_masses": {"300 K": [2.4, 2.4, 2.4, 2.3], "600 K": [2.1, 2.1, 2.1, 2.1], "900 K": [2.0, 2.0, 2.0, 2.0]}, "seebeck_mass_in_electron_masses": {"300 K": [13, 13, 12, 12], "600 K": [8.7, 8.6, 8.6, 8.2], "900 K": [6.8, 6.8, 6.8, 6.5]}, "highest_power_factor_over_relaxation_time_1e10_W_per_m_K2_s": {"300 K": 59, "600 K": 94, "900 K": 120}, "doping_at_that_power_factor_per_cm3": {"300 K": 1e+21, "600 K": 1e+21, "900 K": 1e+21}, "seebeck_coefficient_at_that_power_factor_microvolt_per_K": {"300 K": 221, "600 K": 264, "900 K": 285}, "gap_of_these_bands_eV": 2.83}, "ground_state": {"method": "r²SCAN", "program": "dft", "energy_above_hull_meV_per_atom": 0, "magnetic_order": "none"}, "notes_on_the_results": {"notes": ["The bands are r²SCAN's, corrected by a fit to HSE06's own levels at 47 k-points. Near the edges the fit misses a point that is left out of it by about 1 meV, on average.", "The bands have a gap of 2.83 eV, against a gap of 1.89 eV in r²SCAN with spin–orbit coupling.", "The sums count the calculated bands' states within 1.2 eV of the band edges, with BoltzTraP2's limit on the Fermi function's argument (fd._FD_XMAX) set to 60. For the second set, our script finds the mean squared velocity at each energy in bins of 0.005 meV, on up to eight randomly shifted k-meshes.", "BoltzTraP2 interpolated the bands from 787 k-points that symmetry leaves distinct, and misses further points near the edges by about 1 meV. The crystal's lattice planes lie up to 12.3 Å apart, so each k-point near a band edge was put on a line of 12 across the zone, at right angles to those planes. As a check, the sums were repeated with lines of half as many, and with a Fourier series that is smoother from one line to the next, each time with other random shifts. That changes the given tables of Seebeck coefficients and conductivities by 2% or less, with a coefficient's size taken as at least 86 μV/K and at most 500.", "The highest power factor is sought among the dopings of 10¹⁷ to 10²¹ per cm³ that give the coefficient the carriers' own sign, and leave the Fermi level within 0.5 eV of the gap. At 300, 600 and 900 K it is still rising at one of those limits."]}, "run_times": {"this_property": ["r²SCAN+SOC single point with band energies, 6 runs (8 atoms, 128 k-points): from 6 s (bands at 42 k-points) to 12 s (bands at 162 k-points) on 16 vCPUs (AMD EPYC), summing to 54 s.", "r²SCAN+SOC single point with band energies, 2 runs (8 atoms, 128 k-points): 8 s (bands at 4 k-points) and 10 s (bands at 16 k-points) on 4 vCPUs (AMD EPYC).", "Gaussian-process model of a hybrid's correction to the bands, 3 runs: 1 to 2 s each on 4 vCPUs (AMD EPYC), summing to 5 s.", "HSE06+SOC single point with band energies, 2 runs (8 atoms, 98 k-points, light settings): 43 s (bands at 18 k-points) and 44 s (bands at 13 k-points) on 16 vCPUs (AMD EPYC).", "BoltzTraP2, band interpolation and Boltzmann transport, 3 runs (8 atoms, 4 bands): from 16 s (706 irreducible k-points) to 19 s (787 irreducible k-points) on 4 vCPUs (AMD EPYC), summing to 52 s.", "Together these used 43 vCPU-minutes."]}}